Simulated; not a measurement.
{"material": "amorphous Si₈₂Y₁₈ oxide", "nominal_atomic_percent": {"O": 65.64, "Si": 28.18, "Y": 6.19}, "how_its_cells_were_made": "The learned potential PET-MAD-S 1.6 cooled 6 melts of about 99 atoms (starting temperature 4100 to 4400 K) at 90 to 96 K/ps, with its pressure corrected to DFT's, to 45% of their starting temperature, and then to 300 K in a few ps. VASP, in r²SCAN+rVV10 without spin, then relaxed each glass's atoms and volume at 0 K. Springs kept the hot anions from pairing. So fast a quench leaves more disorder than a real glass has, and the composition may really crystallise or unmix.", "cells": 6, "density": {"method": "The volume that VASP's r²SCAN+rVV10 gave after the learned potential's quench.", "known_error": "It was 4% from the measured density (root mean square) in 45 oxide glasses and dense films.", "g_per_cm3": 2.8}, "thermal_conductivity": {"method": "Calculated by the harmonic theory of Allen and Feldman, in r²SCAN+rVV10 without spin, by our plane-wave PAW DFT code. That relaxed each cell's atoms again at its volume, to 0.003 eV/Å, and found its force constants by perturbation theory, at 500 eV and Γ. They were interpolated to 4×4×4 wavevectors, with the long-ranged forces of the Born charges. A mode's diffusivity sums its couplings to the others by the heat flux, and we gave that sum's delta function a Gaussian's standard deviation of 1.4 to 1.5 meV, which is four spacings of the lower half of the modes. The modes have Bose–Einstein statistics, and the structure is frozen at every temperature. Anharmonicity, the long free paths of sound waves, any electrons' heat and a film's interfaces are left out.", "known_error": "It usually reads low, and it failed its check on films. For about 55 bulk oxide glasses at room temperature, it gave a median 0.8 of the measured value, and 0.65 to 1.1 for eight in ten. About a quarter of those were measured as diffusivities, which we multiplied by our own heat capacities. For 19 oxide and nitride films the median was 0.8 too, but that range was 0.5 to 1.6, and it predicted the changes between one laboratory's films no better than assuming none. In–Zn and In–Ga–Zn oxides read 0.45 to 0.75, and no oxide of Hf or Zr could be checked. Other temperatures are nearly unchecked, and the cold values can be much lower still, as Si₃N₄'s was at 100 K.", "numerical_tests": "In tests on three to fourteen oxide cells each, other k-points, a higher cutoff or HSE06 moved the value at 300 K by under 2%. Twice the atoms moved Al₂O₃'s by 2%, and SiO₂'s by −1 ± 8%. VASP's force constants, with our own sum, agreed within 3% in two cells.", "at_300_k_w_per_m_k": 0.802, "its_standard_error_over_the_cells": 0.02, "by_cell_at_300_k_w_per_m_k": {"1": 0.744, "2": 0.825, "3": 0.814, "4": 0.777, "5": 0.756, "6": 0.897}, "thermal_diffusivity_at_300_k_mm2_per_s": 0.441, "by_temperature_w_per_m_k": {"100 K": 0.414, "150 K": 0.564, "200 K": 0.669, "250 K": 0.745, "300 K": 0.802, "400 K": 0.882, "500 K": 0.933, "600 K": 0.967}}, "minimum_thermal_conductivity": {"method": "Cahill and Pohl's formula, for comparison, with the speeds of sound from Voigt's averages of VASP's r²SCAN+rVV10 elastic constants. For those a learned potential proposed how the ions follow a strain.", "known_error": "For about 75 oxides and nitrides, the value at 300 K was a median 1.0 times the measured one, and 0.7 to 1.6 for eight in ten. Such cells' Young's moduli average about a fifth under the measured ones, so the speeds are probably a tenth low.", "longitudinal_and_transverse_speeds_km_per_s": [5.52, 3.15], "at_300_k_w_per_m_k": 0.99, "at_high_temperature_w_per_m_k": 1.1}, "thermodynamics": {"method": "Our harmonic sums over the same r²SCAN+rVV10 modes of our DFT code, at constant volume.", "known_error": "They weren't checked against measurements. They leave out anharmonicity, expansion, the glass transition and the configurational entropy.", "heat_capacity_j_per_g_k": {"100 K": 0.246, "150 K": 0.378, "200 K": 0.487, "250 K": 0.576, "300 K": 0.65, "400 K": 0.762, "500 K": 0.837, "600 K": 0.888}, "vibrational_entropy_at_300_k_j_per_k_and_mole_of_atoms": 15.4, "zero_point_energy_mev_per_atom": 97.6}, "vibrations": {"method": "Our sums over the same harmonic r²SCAN+rVV10 modes and Allen–Feldman diffusivities of our DFT code, with the cells pooled. A participation ratio is 1 where all atoms share a mode's energy equally.", "known_error": "They weren't checked against measurements. In four cells of various glasses, VASP's wavenumbers agreed within about 5 cm⁻¹ (root mean square). So small a cell describes the lowest band poorly, and overstates a localised mode's participation ratio.", "columns": ["per cent of the modes", "their mean diffusivity in mm²/s", "per cent of the conductivity at 300 K", "their mean participation ratio at Γ", "per cent of the infrared intensity at Γ, by the Born charges of every cell"], "by_wavenumber_per_cm": {"0 to 100": [7.0, 0.818, 20.6, 0.33, 0.3], "100 to 200": [13.3, 0.608, 28.3, 0.41, 1.3], "200 to 300": [12.5, 0.448, 18.2, 0.44, 2.6], "300 to 400": [12.8, 0.361, 13.4, 0.45, 5.5], "400 to 500": [12.4, 0.312, 9.8, 0.44, 11.0], "500 to 600": [6.3, 0.235, 3.2, 0.36, 4.0], "600 to 700": [4.6, 0.244, 1.9, 0.32, 3.4], "700 to 800": [5.8, 0.231, 1.8, 0.27, 4.0], "800 to 900": [5.1, 0.118, 0.7, 0.16, 7.3], "900 to 1000": [4.3, 0.1, 0.3, 0.1, 15.7], "1000 to 1100": [8.5, 0.196, 1.0, 0.21, 29.6], "1100 to 1200": [6.0, 0.283, 0.8, 0.19, 12.3], "1200 to 1300": [1.6, 0.195, 0.1, 0.07, 3.0]}}, "dielectric_response": {"method": "Perturbation theory in r²SCAN+rVV10 by our DFT code, on a shifted 2×2×2 mesh, with the ions' part from the harmonic modes at Γ. One soft mode can dominate that part in a cell, so these are medians over every cell.", "known_error": "These weren't themselves checked against measurements. In 356 oxide cells both constants were a median 2% above those of a method in VASP, whose static constant erred by about 25% against measured oxides. That one was 1.6 to 1.8 times too high for five of nine films with much La or Zr, and only 0.4 to 0.6 of the four highest measured constants, those of Nb₂O₅, SrTa₂O₆, LaLuO₃ and a bismuth borate.", "electronic_dielectric_constant": 2.46, "static_dielectric_constant": 5.9, "mean_born_charges_e": {"O": -1.73, "Si": 3.27, "Y": 3.5}}, "run_times": ["r²SCAN+rVV10 relaxation, perturbation theory with a field and Allen–Feldman sums in our DFT code, 6 runs (99 atoms): 296 to 487 s each on 16 vCPUs (AMD EPYC)."]}